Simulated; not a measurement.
{"what": "Modifying a surface, as before an etch: added Br, on bare Rh(100)", "coverage": "8 Br atoms in the cell, which is 7.0 per nm², or 1/2 for each (1×1) cell of the unreconstructed face", "series": "The coverage changes, through 1, 4, 8, 12 and 16 in the cell.", "method": "Plane-wave PAW DFT in our DFT code, with a smooth cutoff centred on 570 eV, a Γ-centred 3×3 mesh, a dipole correction, and Gaussian smearing of 0.2 eV, extrapolated to zero. Slabs and gases were relaxed in r²SCAN+rVV10. RPBE and rev-vdW-DF2 are single points on the r²SCAN+rVV10 structures and lattice, and of those only rev-vdW-DF2 has dispersion. The cell keeps the untreated lattice, so a modified layer can be strained. Energies have no zero-point, thermal or spin–orbit terms, and none is a barrier. Each slab's energy had a search for lower electronic states, spin-polarised ones included. Each gas is the lowest of a few shapes, in each functional's own lowest spin, which needn't be the measured ground state.", "starting_surface": "Rh₈₀, over 114.8 Å². The slab was cut from the bulk crystal, with 5 atomic layers. The lowest 2 are held at the bulk's places.", "search": "Basin hopping with short anneals, on the learned potentials PET-MAD-XS and PET-MAD-S (1.6), which have no spin, tried 20,858 structures, with the added atoms on the surface, in its bonds and beneath it. The lowest structures with other added elements were also tried here, first on a learned potential. The surface's own atoms could move, but none was added or lost. A structure didn't count if a molecule had come off, if two like added atoms had bonded, if one lay among the held atoms, or if it stood over 6 Å above the starting top. DFT calculated 16 of them and relaxed 3, with PET-MAD-S choosing the optimiser's steps. DFT ranked them without spin, apart from the few that had a search for lower states, and then tried 10 of the others again with spin. The lowest in this cell needn't be the real surface's form, nor one that it can reach.", "known_errors": "This kind's check against measurements passed for structures, and missed for energies and levels. In r²SCAN+rVV10, 25 bond lengths of adatoms on metals, Si and Ge were off by a mean 1.3% (0.03 Å), and the commonest site was right in all 30 layers, though for I on Ni(100) the lowest structure was a rebuilt one, and not the measured overlayer. It overbound H, O, Cl and I on metals by a mean 12% of the bond to the free atom (0.41 eV in 14 cases, against a mark of 8%), and by 28% in the four with a halogen. On those 14, rev-vdW-DF2 erred by 12% and RPBE by 5%. They take the lowest calculated coverage, which can be below the measured one. In r²SCAN+rVV10, eight changes of a work function, ionisation energy or electron affinity were off by a mean 38% (0.51 eV, against a mark of 25%), and 11 of 12 measured signs were right. The largest error was 87% (2.6 eV), for O on diamond, where the search found a rebuilt layer that the real surface needn't have. Against nine measured enthalpies of reactions among main-group gases, the bare electronic energies were off by a mean 2% (0.16 eV) in r²SCAN+rVV10, 8% in RPBE, 5% in rev-vdW-DF2 and 2% in HSE06. Against four of tungsten's fluorides, which also lack spin–orbit coupling, r²SCAN+rVV10 overbound by a mean 7% (0.9 eV). Removal energies haven't been checked against measurements, and aren't etch rates. They can jump by several eV between coverages, with how well the hole heals. Of about 1,600 whose remaining atoms another calculation also reached, a fifth were over 10% lower with the rest in its lowest known form. RPBE's removal energies can be far below the others'. In one test each on Si, TiN and HfO₂, relaxing the slabs in RPBE at its own volume raised them by 1, 5 and 19% (up to 0.65 eV), which closed under a fifth of that difference. A second search, twice as hard and from another seed, ended over 0.05 eV a cell above or below the first in 3 of 78 plain overlayers, and in 33 of 76 rebuilt layers. Those 33 differed by a median 3% of the mean reaction energy (0.04 eV), and four by over 10%. On the same structures and one k-point, VASP differed from our DFT code by a mean 0.7% in both 173 reaction energies (0.01 eV) and 100 removal energies (0.03 eV).", "doubts": ["Some of these results are doubtful; see the notes after them."], "lowest_structure_in_r²SCAN+rVV10": "The added atoms lie on the surface, and break none of its back bonds.", "reaction_energies_eV (negative is downhill)": [{"reaction": "1/2 Br₂(g) → Br(surface)", "mean_from_the_starting_surface": {"r²SCAN+rVV10": -2.41, "RPBE": -1.45, "rev-vdW-DF2": -2.08}, "methods_on_its_sign": "they agree", "mean_from_4_to_8_in_the_cell": {"r²SCAN+rVV10": -2.06, "RPBE": -1.08, "rev-vdW-DF2": -1.74}}, {"reaction": "Br(g) → Br(surface)", "mean_from_the_starting_surface": {"r²SCAN+rVV10": -3.58, "RPBE": -2.57, "rev-vdW-DF2": -3.32}, "methods_on_its_sign": "they agree"}, {"reaction": "HBr(g) → Br(surface) + 1/2 H₂(g)", "mean_from_the_starting_surface": {"r²SCAN+rVV10": -1.89, "RPBE": -0.97, "rev-vdW-DF2": -1.63}, "methods_on_its_sign": "they agree"}], "taking_off_an_atom": {"about": "The energy to take one atom of the surface into the gas, alone or with ligands from within 5 Å. PET-MAD-S ranked up to 12 unlike atoms that have enough within that reach, mostly with only their own and the nearest others, and DFT relaxed what the easiest of those left behind. That had no further search, so each value is an upper bound on its reaction's energy in this cell. A lone atom was taken from a modified site. Bonds and moves are net changes, since a like atom can drop into the hole. Only these products were tried.", "from_this_surface": [{"leaves_as": "Rh(g)", "its_unpaired_electrons_in_r²SCAN+rVV10": 3, "energy_eV": {"r²SCAN+rVV10": 5.84, "RPBE": 4.79, "rev-vdW-DF2": 6.13}, "methods_on_the_sign": "they agree", "bonds_cut": {"Rh–Rh": 8, "Rh–Br": 2}, "atoms_tried": 1, "largest_move_of_the_rest_Å": 0.21, "doubts": ["Some of these results are doubtful; see the notes after them."], "notes_on_the_results": {"doubts": ["It's magnetic in r²SCAN+rVV10 (7.4 μB over all atoms) but hardly or not at all in RPBE, so that may be r²SCAN's known excess of magnetism.", "In r²SCAN+rVV10 the program warned of: unconfirmed state.", "In RPBE the program warned of: unconfirmed state.", "In rev-vdW-DF2 the program warned of: unconfirmed state."]}}, {"leaves_as": "RhBr₃(g)", "its_unpaired_electrons_in_r²SCAN+rVV10": 2, "energy_eV": {"r²SCAN+rVV10": 7.23, "RPBE": 3.78, "rev-vdW-DF2": 6.53}, "methods_on_the_sign": "they agree", "bonds_cut": {"Rh–Br": 10, "Rh–Rh": 8}, "its_ligands": "It had 2 of its 3 ligands, and took 1 from other atoms.", "atoms_tried": 1, "largest_move_of_the_rest_Å": 0.27, "doubts": ["Some of these results are doubtful; see the notes after them."], "notes_on_the_results": {"doubts": ["It's magnetic in r²SCAN+rVV10 (3.6 μB over all atoms) but hardly or not at all in RPBE, so that may be r²SCAN's known excess of magnetism.", "In r²SCAN+rVV10 the program warned of: unconfirmed state.", "In RPBE the program warned of: unconfirmed state.", "In rev-vdW-DF2 the program warned of: unconfirmed state."]}}], "from_the_starting_surface": [{"leaves_as": "Rh(g)", "its_unpaired_electrons_in_r²SCAN+rVV10": 3, "energy_eV": {"r²SCAN+rVV10": 6.48, "RPBE": 5.55, "rev-vdW-DF2": 6.83}, "methods_on_the_sign": "they agree", "bonds_cut": {"Rh–Rh": 8}, "atoms_tried": 1, "largest_move_of_the_rest_Å": 0.04, "doubts": ["Some of these results are doubtful; see the notes after them."], "notes_on_the_results": {"doubts": ["In r²SCAN+rVV10 the program warned of: unconfirmed nonmagnetic state."]}}]}, "the_modified_layer": {"about": "All in r²SCAN+rVV10, as means over each group. For the surface's own atoms, two numbers are the values before and after the modification. Bonds are judged by distance. A back bond joins two of the starting surface's atoms, other than H and terminal groups, and counts as broken once it's 25% longer or another atom has gone into it. ICOHP (more negative for a stronger covalent bond, and not a bond energy) and the bond order ICOBI come from our DFT code's own, still provisional projection, and compare only between bonds of the same elements. Bader's charges are left out where their basins are in doubt. Löwdin's depend on the projection, and show only trends.", "added_atoms": [{"atoms": "8 Br, bonded to 4 Rh", "height_over_those_Å": 1.81, "Bader_charge_e": -0.31, "Löwdin_charge_e": -0.15, "Br–Rh": {"length_Å": 2.62, "ICOHP_eV": -1.38, "ICOBI": 0.2}}], "lowest_and_highest_added_atom_over_the_starting_top_Å": [1.85, 1.85], "mean_distance_to_the_nearest_like_added_atom_Å": {"Br": 3.79}, "the_surface's_atoms": [{"atoms": "16 Rh, bonded to 2 Br of the added atoms", "rise_Å": 0.04, "Bader_charge_e": [-0.04, 0.12], "change_of_Löwdin_charge_e": 0.1, "size_of_the_Hirshfeld_moment_μB": [0, 0.11], "back_bonds_an_atom": {"before": 8.0, "kept": 8.0}, "kept_back_bonds": {"to": "Rh", "length_Å": [2.65, 2.666], "ICOHP_eV": [-1.33, -1.2], "ICOBI": [0.267, 0.235]}}], "broken_back_bonds_in_the_cell": 0, "the_cell's_net_and_summed_absolute_moments_μB": {"after": [8.38, 9.2], "note": "5.8 of that last sum lies on the held atoms at the slab's back, and not in the modified layer."}}, "levels_eV": {"work_function_before_and_after": {"r²SCAN+rVV10": [5.2, 4.45], "RPBE": [4.92, 4.18], "rev-vdW-DF2": [5.38, 4.5]}, "its_change": {"r²SCAN+rVV10": -0.76, "RPBE": -0.74, "rev-vdW-DF2": -0.88}}, "other_structures": {"others_that_r²SCAN+rVV10_relaxed_to_within_0.01_to_0.2_eV_a_cell": 0, "some_with_other_sites_or_bonds (which needn't be the next lowest)": [{"r²SCAN+rVV10_energy_above_this_one_eV_a_cell": 1.2, "added_atoms": "5 Br bonded to 4 Rh; 2 Br bonded to 3 Rh; 1 Br bonded to 1 Rh. Broken bonds of the surface's own: 7. New ones: 3."}]}, "structure": {"about": "Relaxed in r²SCAN+rVV10, in Cartesian Å, and without its 32 deepest atoms.", "cell": [[10.714, 0.0, 0.0], [0.0, 10.714, 0.0], [0.0, 0.0, 27.0]], "added": ["Br 0.00 8.03 11.36", "Br 5.36 2.68 11.36", "Br 5.36 8.03 11.36", "Br 0.00 2.68 11.36", "Br 2.68 10.71 11.36", "Br 8.04 5.36 11.36", "Br 8.04 10.71 11.36", "Br 2.68 5.36 11.36"], "others": ["Rh 6.70 4.02 9.55", "Rh 9.37 6.70 9.55", "Rh 1.34 4.02 9.55", "Rh 4.02 6.70 9.55", "Rh 6.70 9.37 9.55", "Rh 9.37 1.34 9.55", "Rh 1.34 9.37 9.55", "Rh 4.02 1.34 9.55", "Rh 1.34 1.34 9.55", "Rh 6.70 1.34 9.55", "Rh 9.38 9.37 9.55", "Rh 9.38 4.02 9.55", "Rh 1.34 6.70 9.55", "Rh 4.02 9.37 9.55", "Rh 4.02 4.02 9.55", "Rh 6.70 6.70 9.55", "Rh 5.36 2.68 7.74", "Rh 8.04 0.00 7.74", "Rh 10.71 2.68 7.74", "Rh 10.71 8.04 7.74", "Rh 2.68 5.36 7.74", "Rh 5.36 8.04 7.74", "Rh 8.04 5.36 7.74", "Rh 2.68 0.00 7.74", "Rh 5.36 5.36 7.64", "Rh 5.36 0.00 7.64", "Rh 8.04 8.04 7.64", "Rh 8.04 2.68 7.64", "Rh 10.71 0.00 7.64", "Rh 10.71 5.36 7.64", "Rh 2.68 2.68 7.64", "Rh 2.68 8.04 7.64", "Rh 4.02 6.70 5.78", "Rh 4.02 1.34 5.78", "Rh 6.70 6.70 5.78", "Rh 6.70 9.37 5.78", "Rh 6.70 4.02 5.78", "Rh 9.37 1.34 5.78", "Rh 9.37 6.70 5.78", "Rh 1.34 1.34 5.78", "Rh 1.34 4.02 5.78", "Rh 1.34 6.70 5.78", "Rh 1.34 9.37 5.78", "Rh 4.02 4.02 5.78", "Rh 4.02 9.37 5.78", "Rh 6.70 1.34 5.78", "Rh 9.37 9.37 5.78", "Rh 9.37 4.02 5.78"]}, "notes_on_the_results": {"doubts": ["It's magnetic in r²SCAN+rVV10 (9.2 μB over all atoms) but hardly or not at all in RPBE, so that may be r²SCAN's known excess of magnetism.", "In r²SCAN+rVV10 the program warned of: unconfirmed state.", "In RPBE the program warned of: unconfirmed state.", "In rev-vdW-DF2 the program warned of: unconfirmed state.", "Of the starting surface: In r²SCAN+rVV10 the program warned of: unconfirmed nonmagnetic state."]}, "run_times": ["r²SCAN+rVV10 relaxation of the starting surface in our DFT code, with other functionals' single points (80 atoms): 3,024 s on 16 vCPUs (AMD EPYC).", "r²SCAN+rVV10 relaxations of a gas in our DFT code, with other functionals' single points, 6 runs (1 to 4 atoms): 29 to 2,621 s each on 8 vCPUs (AMD EPYC).", "relaxations with the treatment undone, on the learned potential PET-MAD-S (1.6): 38 s on 32 vCPUs (AMD EPYC).", "r²SCAN+rVV10 relaxations of the surfaces that products leave behind, in our DFT code, with other functionals' single points, 2 runs (79 to 87 atoms): 1,570 to 5,204 s each on 32 vCPUs (AMD EPYC).", "basin hopping on the learned potentials PET-MAD-XS and PET-MAD-S (1.6), 2 runs (88 atoms): 885 to 2,329 s each on 16 vCPUs (AMD EPYC, Intel Xeon).", "r²SCAN+rVV10 relaxations of a coverage's candidates in our DFT code, with other functionals' single points, 2 runs (88 atoms): 6,722 to 20,005 s each on 32 vCPUs (AMD EPYC, Intel Xeon).", "relaxations with a learned potential, and not DFT, 2 runs (88 atoms): 1 s each on one shared H100."]}